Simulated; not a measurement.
{"formula": "CrCo2Ru", "space_group": "P4/mmm", "property": "magnetocrystalline anisotropy and orbital moments", "method": {"name": "r²SCAN with spin–orbit coupling, in the projected form, by second variation, summed by tetrahedra, without the spins' canting", "program": "dft", "known_error": "On 20 ferromagnetic metals in our tests, given their measured structures and orders, it had the measured easy direction for 16 and the anisotropy constant within a factor of two for 10, but another order can reverse its sign. r²SCAN has no unique form for spins that can tilt. On 60 random magnets with small cells, in the DFT code but with smearing, older PAW data and coarser k-meshes, the spin–orbit part in its multicollinear form, which we trust less, differed from the projected form's by a median of 21%, and had the other sign for 6."}, "notes": ["In the calculated order, spins are parallel out to 2.55 Å, and opposed in all of the Co–Cr pairs at 2.60 Å and in none of the Co–Co pairs at 3.60 Å. The real crystal's pattern can be another.", "The anisotropy is for 0 K, and includes the dipolar energy. We haven't tested the orbital moments against measurements.", "The remaining notes are on the crystal's structure and ground state.", "r²SCAN puts the magnetic metals Cr, Fe and Co too low in energy beside many of their compounds, so one that has been made can seem unstable, most of all where that element is among its competing phases.", "r²SCAN can give a metal moments that are too large, or that the real one lacks, and can choose the wrong order."], "caution": "The crystal's structure or ground state is in some doubt; see the notes after the results.", "values": {"anisotropy_constant_MJ_per_m3": -2.6, "anisotropy_energy_meV_per_magnetic_atom": -0.26, "easy_plane_at_right_angles_to": "c", "direction_is_clear_of_the_k_point_error": true, "field_that_turns_it_out_of_the_plane_T": 18, "spin_magnetisation_T": 0.37, "orbital_moments_μB": {"spins along c": {"Cr": -0.008, "Co": 0.079, "Ru": 0.056}, "spins along a": {"Cr": -0.002, "Co": 0.081, "Ru": 0.058}}}, "structure": {"cell": {"a": 3.603, "c": 3.763}, "sites": [["Cr", "1a", 0, 0, 0], ["Co", "2e", 0, 0.5, 0.5], ["Ru", "1c", 0.5, 0.5, 0]], "relaxed_in": "r²SCAN", "starting_structure": "a calculated one from the Alexandria database"}, "ground_state": {"method": "r²SCAN", "program": "dft", "energy_above_hull_meV_per_atom": 97, "magnetic_order": "ferrimagnetic"}, "notes_on_the_results": {"notes": ["Spin–orbit coupling is added to the collinear state by second variation. In r²SCAN the spin moments within atomic spheres are Cr −2.83, Co 1.79, Ru 1.18 μB. The magnetic atoms are taken to be those of Cr and Co.", "The spins lie in the plane at right angles to c. Along c they cost 0.264 meV per magnetic atom more, so K = −2.60 MJ/m³, to within about 0.04 from the k-points and how they are summed.", "In meV per magnetic atom, the energy along a less that along c is made of −0.247 from spin–orbit coupling in second variation with smearing, −0.004 from removing the smearing and −0.014 from the dipolar fields between the atoms (without a sample's shape). Half the change in each element's spin–orbit energy is Cr +0.005, Co −0.072, Ru −0.174. That splits what two elements cause together equally between them, and would add up to the first part if second order were exact.", "Orbital moments are means over a site's atoms, projected on orthogonalised (Löwdin) atomic orbitals, in second variation, and positive where parallel to the atom's spin.", "As a magnet it has no easy axis, and so no magnetic hardness.", "The dipolar part is summed over the spin density of the run without spin–orbit coupling. It leaves out each atom's field on itself, taking an atom to be all the points that lie nearest to it. With touching spheres as the atoms, it would be −0.013 meV per magnetic atom, in place of −0.014.", "In its projected form, r²SCAN sees the spin density only along the direction that is being tested, so a tilt of the spins away from that direction has no exchange field. Symmetry lets the spins cant when they lie along some of these directions. The projected form leaves out the energy of that canting, which can exceed the whole anisotropy, and reverse its sign.", "The finest k-mesh has 6,912 points. The directions' energies are summed on it by tetrahedra, which have no smearing but converge more slowly with the k-mesh. The density, the spin and orbital moments and the elements' shares have a Gaussian smearing of 0.1 eV. The PAW data and the cutoff, of 561 eV, are the defaults of the DFT code.", "The remaining notes are on the crystal's structure and ground state.", "The ground state leaves out spin–orbit coupling, which is strong on Ru, and can change or remove the moments, and with them the order and any gap."]}, "run_times": {"this_property": ["r²SCAN single point (4 atoms, 864 k-points, spin-polarised): 22 s on 4 vCPUs (Intel Xeon).", "NumPy and SciPy, dipolar sum over the spin density: 2 s on 4 vCPUs (Intel Xeon).", "r²SCAN single point with force-theorem magnetic anisotropy, continued from the converged state (4 atoms, 864 k-points, 6,912-point k-mesh for the non-self-consistent bands, spin-polarised): 2.5 min on 4 vCPUs (Intel Xeon).", "Together these used 12 vCPU-minutes."]}}